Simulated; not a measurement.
{"formula": "Bi2Mg4O9", "space_group": "P-3c1", "property": "electric field gradients and quadrupole couplings", "method": {"name": "r²SCAN", "program": "dft", "known_error": "In our tests on 74 crystals, 83 quadrupole couplings of various elements lay typically 10% from the measured ones, and within 25% four times in five, though small ones can be far off."}, "notes": ["The gradients are for atoms at rest. Vzz is the tensor's principal value of largest size. A coupling is the size of eQVzz/h, for the isotope's tabulated quadrupole moment Q (Stone, IAEA, INDC(NDS)-0833, 2021, and for Bi arXiv:2503.19488). A site's number counts its element's sites in the structure's order. The gradients are calculated with harder PAW data than usual, which can change the gradients at elements other than Bi by about a tenth.", "Spin–orbit coupling is left out, which can move the gradients at and beside Bi. In our tests it moved some heavy elements' by next to nothing, and Bi's in Bi₂Se₃ by over half.", "The remaining notes are on the crystal's structure and ground state.", "The gap in r²SCAN is typically 20 to 30% too narrow, by our tests."], "values": {"sites": {"Bi": {"Vzz_1e21_V_per_m2": 17.3, "asymmetry": 0.0, "Vzz_axis": "along c", "isotope": "209Bi", "quadrupole_coupling_size_MHz": 177, "highest_NQR_line_MHz": 29.4}, "Mg1": {"Vzz_1e21_V_per_m2": 0.26, "asymmetry": 0.0, "isotope": "25Mg", "quadrupole_coupling_size_MHz": 1.23, "highest_NQR_line_MHz": 0.37}, "Mg2": {"Vzz_1e21_V_per_m2": 0.36, "asymmetry": 0.0, "isotope": "25Mg", "quadrupole_coupling_size_MHz": 1.71, "highest_NQR_line_MHz": 0.513}, "O1": {"Vzz_1e21_V_per_m2": -6.95, "asymmetry": 0.49, "isotope": "17O", "quadrupole_coupling_size_MHz": 4.3, "highest_NQR_line_MHz": 1.24}, "O2": {"Vzz_1e21_V_per_m2": 12.2, "asymmetry": 0.16, "isotope": "17O", "quadrupole_coupling_size_MHz": 7.57, "highest_NQR_line_MHz": 2.26}}}, "structure": {"cell": {"a": 5.287, "c": 14.23}, "sites": [["Bi", "4c", 0, 0, 0.1406], ["Mg", "4d", "1/3", "2/3", 0.0166], ["Mg", "4d", "1/3", "2/3", 0.3124], ["O", "6f", 0.2966, 0, 0.25], ["O", "12g", 0.0298, 0.3704, 0.9163]], "relaxed_in": "r²SCAN", "starting_structure": "a calculated one from the Alexandria database"}, "ground_state": {"method": "r²SCAN", "program": "dft", "energy_above_hull_meV_per_atom": 0, "magnetic_order": "none"}, "notes_on_the_results": {"notes": ["By Löwdin's projections, Bi's p orbital along the axis of Vzz holds 0.58 electrons, and the two across it 0.59 each on average. These counts move charge from anions to cations, so they compare only between sites with like neighbours, and to about 0.03 electron. In our tests an imbalance of under 0.2 electron followed the gradient poorly."]}, "run_times": {"this_property": ["r²SCAN single point with electric field gradients (30 atoms, 144 k-points, 800 eV cutoff): 15 s on 16 vCPUs (AMD EPYC).", "r²SCAN single point (30 atoms, 144 k-points): 10 s on 16 vCPUs (AMD EPYC).", "Together these used 6.7 vCPU-minutes."]}}